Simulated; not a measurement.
{"formula": "RbBrO3", "space_group": "R3m", "property": "orbital make-up of the electronic states", "method": {"name": "r²SCAN, with Löwdin's projections of the states", "program": "our DFT code", "known_error": "In our tests on 61 crystals, our DFT code and VASP agreed within 0.05 eV on a centre and 1 point on a share nine times in ten, but another choice of orbitals often changes a share by 10 to 60% of itself, and typically moves a centre by 0.1 eV, or by 0.3 for an early metal's d and 0.7 for a metal's p."}, "notes": ["Our DFT code projects the states on free atoms' orbitals, made orthogonal by Löwdin's method, and our own script averages over energy, so counts and shares are approximate.", "A shell's centre is the mean energy of the middle 80% of its filled states, over all its element's atoms, and its marks are the means around their 10% and 90% points. Its count includes its share of the bonds, so a formally empty shell has one too.", "What a shell has below the lowest energy that is counted, as in the 2s bands of N, O and F, is left out, so its count can be short.", "Energies are from the valence-band top, and states are counted down to −12 eV, or −17 for Rb 4p. A shell may have gaps between its marks, so its centre is a mean and needn't be a level. Weight in a distant band can pull a mark far out, and the centre too.", "The shares of the highest filled and the lowest empty state are means over any states that are degenerate with them. Those within 0.3 eV can differ, since a flatter band nearby can outweigh that state.", "The rest of the states lies in shells that aren't named, such as most elements' outer s, or in no orbital, as between the atoms. Most metals' empty p shells aren't projected on, so their neighbours' counts and shares take in part of that weight.", "These states are calculated without spin–orbit coupling, which would split Br 4p and Rb 4p.", "The remaining notes are on the crystal's structure and ground state.", "The gap in r²SCAN is typically 20 to 30% too narrow, by our tests."], "caution": "The crystal's structure or ground state is in some doubt; see the notes after the results.", "values": {"filled_shells": {"Rb 4p": {"electrons_per_atom": 6.0, "centre_eV": -8.33, "lower_mark_eV": -8.4, "upper_mark_eV": -8.2}, "Br 4p": {"electrons_per_atom": 2.4, "centre_eV": -5.71, "lower_mark_eV": -7.0, "upper_mark_eV": -3.2}, "O 2p": {"electrons_per_atom": 4.8, "centre_eV": -1.92, "lower_mark_eV": -5.9, "upper_mark_eV": -0.4}}, "shares_within_0.3_eV_of_the_valence_band_top_percent": {"O 2p": 84, "Br 4p": 7, "the rest": 9}, "shares_within_0.3_eV_of_the_conduction_band_bottom_percent": {"Br 4p": 49, "O 2p": 36, "the rest": 15}, "shares_of_the_highest_filled_state_percent": {"O 2p": 73, "Br 4p": 14, "the rest": 13}, "shares_of_the_lowest_empty_state_percent": {"Br 4p": 50, "O 2p": 35, "the rest": 15}}, "structure": {"cell": {"a": 6.204, "c": 8.099}, "sites": [["Rb", "3a", 0, 0, 0], ["Br", "3a", 0, 0, 0.4731], ["O", "9b", 0.1409, 0.8591, 0.3877]], "relaxed_in": "r²SCAN", "starting_structure": "a calculated one from the Materials Project"}, "ground_state": {"method": "r²SCAN", "program": "our DFT code", "energy_above_hull_meV_per_atom": 134, "magnetic_order": "none"}, "notes_on_the_results": {"notes": ["The highest energy at which Rb 4p holds most of the states is −8.18 eV, and the next band begins 1.70 eV above that.", "The remaining notes are on the crystal's structure and ground state.", "Learned potentials relaxed some other structures of this formula and put them higher, and DFT didn't calculate them, so one may still be lower."]}, "run_times": {"this_property": ["Our DFT code, r²SCAN single point with density of states (5 atoms, 6×6×6 k-mesh, 13×13×13 k-mesh for the density of states): 26 s on 4 vCPUs (AMD EPYC)."]}}